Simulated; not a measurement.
{"material": "amorphous La₈₀Si₂₀ oxynitride with 32% N", "family": "amorphous high-κ oxides", "design": {"base": "La", "second": "Si", "second_percent": 20, "third": null, "third_percent": 0, "fourth": null, "fourth_percent": 0, "nitrogen": 32}, "nominal_atomic_percent": {"La": 33.62, "N": 18.55, "O": 39.42, "Si": 8.41}, "method": "The learned potential PET-MAD-S 1.6 cooled 6 melts of about 100 atoms (starting temperature 3800 to 4500 K) at 83 to 99 K/ps, with its pressure corrected to DFT's, to 45% of their starting temperature, and then to 300 K in a few ps. r²SCAN+rVV10 then relaxed each glass's atoms and volume at 0 K. Springs kept the hot anions from pairing. So fast a quench leaves more disorder than a real glass has, and the composition may really crystallise or unmix. VASP then calculated the cells in r²SCAN+rVV10 at one k-point, without spin. A cell counts as relaxed if no force is over 0.15 eV/Å. A learned potential proposes how the ions follow a strain or a field, and directions in which it slides are pinned. That can leave one cell's modulus a fifth too high. The moduli are Voigt's averages, an upper bound. Neighbours are counted within 1.32 times the cation's usual distance to its three nearest anions, and their means are over the cations. The mean bond length averages each kind of bond's median. The formation energy is from the elements' crystals and molecules, whose runs had their own cutoff and k-meshes, with no correction. The electrons' responses are plain r²SCAN's. The spectrum is of independent electrons on a finer mesh, with the empty bands raised by HSE06's shift. Tauc's line is fitted where α is 30,000 to 200,000 per cm, and no gap is given where it ends well below the cells' lowest transitions. The index is at 633 nm, from ε∞ in a finite field, with that spectrum's dispersion.", "check_against_measurements": {"summary": "Against measurements on dense films and bulk glasses of oxides and oxynitrides, this method's mean error, and its root-mean-square error in a change, were: density 1% low and 5% (45 cases); Young's modulus 18% low and 21% (29 cases); index 1% high and 3% (34 cases); dielectric constant κ 3% low and 37% (76 cases); Tauc gap 13% low and 23% (31 cases, and 1 with no value). Over amorphous materials of all sorts, they were 1% high and 2% for 50 bond lengths, and 1% high and 13% for 53 coordination numbers. No formation energy or thermal conductivity was compared.", "properties": {"density": {"bar": "met", "least_change_taken_as_resolved": "12%"}, "Young's modulus": {"bar": "missed, with an error in a change of 21% (23% among films), against a bar of 11% and 64% for predicting no change", "least_change_taken_as_resolved": "26%"}, "refractive index": {"bar": "missed, with an error in a change of 4.1% among films, against a bar of 3.5% and 19% for predicting no change", "least_change_taken_as_resolved": "7%"}, "dielectric constant κ": {"bar": "missed, with an error in a change of 37% (45% among films), against a bar of 15% and 90% for predicting no change", "least_change_taken_as_resolved": "57%"}, "Tauc gap": {"bar": "missed, with an error in a change of 23%, against a bar of 9% and 39% for predicting no change", "least_change_taken_as_resolved": "26%"}, "mean bond length": {"bar": "missed, with an error in a change of 2.7% among films, against a bar of 2% and 22% for predicting no change", "least_change_taken_as_resolved": "4%"}, "mean coordination number": {"bar": "missed, with an error in a change of 13% (15% among films), against a bar of 10% and 69% for predicting no change", "least_change_taken_as_resolved": "17%"}}}, "known_limit": "In the comparison with measurements, five of nine films with much La or Zr had a calculated κ of 1.6 to 1.8 times the measured one, though two of LaLuO₃ had a third too little. So a rise in κ that comes from adding either may not be real.", "density_g_per_cm3": {"mean": 5.829, "standard_error": 0.044, "cells": 6}, "youngs_modulus_gpa": {"mean": 76.678, "standard_error": 3.484, "cells": 6}, "refractive_index": {"mean": 2.223, "standard_error": 0.008, "cells": 4}, "static_dielectric_constant": {"mean": 25.198, "standard_error": 0.989, "cells": 4}, "tauc_gap_ev": {"mean": 3.279, "standard_error": 0.039, "cells": 4}, "mean_coordination": {"mean": 5.842, "standard_error": 0.045, "cells": 6}, "mean_bond_length_angstrom": {"mean": 2.392, "standard_error": 0.007, "cells": 6}, "formation_energy_ev_per_atom": {"mean": -2.861, "standard_error": 0.012, "cells": 6}, "reuss_lower_bound_on_youngs_modulus_gpa": 69.814, "neighbours": {"La": {"N": {"number": 2.005, "median_distance_angstrom": 2.559}, "O": {"number": 4.302, "median_distance_angstrom": 2.477}}, "N": {"La": {"number": 3.616, "median_distance_angstrom": 2.559}, "Si": {"number": 0.929, "median_distance_angstrom": 1.725}}, "O": {"La": {"number": 3.667, "median_distance_angstrom": 2.477}, "Si": {"number": 0.422, "median_distance_angstrom": 1.665}}, "Si": {"N": {"number": 2.039, "median_distance_angstrom": 1.725}, "O": {"number": 1.961, "median_distance_angstrom": 1.665}}}, "spectrum": {"note": "Near and below the gap it includes the defect states that so fast a quench leaves.", "photon_energy_ev": [2.3, 2.8, 3.3, 3.8, 4.3, 4.8, 5.3, 5.8, 6.3], "epsilon_2": [0.0, 0.0, 0.008, 0.371, 1.269, 2.147, 3.072, 3.736, 3.934]}, "notes_on_the_results": {"remarks": ["HSE06's highest filled and lowest empty levels at Γ, which may be a defect's, lie 3.30, 3.35, 3.26, 3.42 eV apart in the cells. It puts the six levels on each side of the gap 0.83 eV further apart, on average, than r²SCAN does.", "Tauc's line is fitted to the cells' mean r²SCAN spectrum of independent electrons, raised by that much, where α is 30,000 to 200,000 cm⁻¹. α first reaches 10,000 cm⁻¹ at 3.65 eV and 100,000 cm⁻¹ at 4.30 eV.", "The cells' own indices are 2.208, 2.228, 2.242, 2.213, and those cells' mean density is 5.838 g/cm³."]}, "run_times": ["melt and quench on the learned potential PET-MAD-S 1.6 (with VASP's single points, to correct its pressure), 6 runs (100 to 102 atoms): 7,556 to 8,958 s each on 4 vCPUs (AMD EPYC).", "r²SCAN+rVV10 relaxation in VASP, 6 runs (100 to 102 atoms): 513 to 2,662 s each on 16 vCPUs (AMD EPYC, Intel Xeon).", "r²SCAN response to a field in VASP, 4 runs (100 to 102 atoms): 2,534 to 4,702 s each on 16 vCPUs (AMD EPYC, Intel Xeon).", "r²SCAN+rVV10 force constants in VASP, 4 runs (100 to 102 atoms): 1,033 to 2,000 s each on 16 vCPUs (Intel Xeon).", "r²SCAN+rVV10 elastic constants in VASP, 6 runs (100 to 102 atoms): 1,770 to 2,885 s each on 16 vCPUs (AMD EPYC, Intel Xeon).", "HSE06 levels in VASP, 4 runs (100 to 102 atoms): 316 to 801 s each on 16 vCPUs (AMD EPYC, Intel Xeon).", "r²SCAN optical spectrum in VASP, 4 runs (100 to 102 atoms): 1,614 to 2,382 s each on 16 vCPUs (AMD EPYC)."]}